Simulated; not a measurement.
{"title": "β-hydride elimination, on α-cristobalite SiO₂(101) with 4.9 single silanols per nm²: first Zr(NMe₂)₄ binds at O–H and loses NMe₂ as HNMe₂; and in this step the grafted group's NMe₂ gives a hydrogen to the central atom and leaves", "sort": "β-hydride elimination", "process": "Steps of this sort occur in a precursor's thermal decomposition, as in chemical vapour deposition. These molecules and this surface are one of many combinations that were calculated for comparison, and need not be a working process.", "equation": "O–Zr(NMe₂)₃* → O–ZrH(NMe₂)₂* + MeN=CH₂", "notation": "A star marks what is bound to the surface. The atoms before a grafted atom count the surface's hydrogens that its ligands have taken, and it may be bonded to more. NMe₂ is dimethylamido.", "surface": "α-cristobalite SiO₂(101) with 4.9 single silanols per nm², carrying the product of O–H* + Zr(NMe₂)₄ → O–Zr(NMe₂)₃* + HNMe₂. Its Zr atom is bonded to one O and one OH of the face's own", "molecules": ["Zr(NMe₂)₄, tetrakis(dimethylamido)zirconium (TDMAZ)"], "series": [{"series": "on several surfaces: first Zr(NMe₂)₄ binds at X–H and loses NMe₂ as HNMe₂; and in this step the grafted group's NMe₂ gives a hydrogen to the central atom and leaves", "what_changes": "the surface", "here": "α-cristobalite SiO₂(101) with 4.9 single silanols per nm²"}, {"series": "on α-cristobalite SiO₂(101) with 4.9 single silanols per nm²: first M(NMe₂)₄ binds at O–H and loses NMe₂ as HNMe₂; and in this step the grafted group's NMe₂ gives a hydrogen to the central atom and leaves", "what_changes": "the central atom M", "here": "Zr"}, {"series": "on α-cristobalite SiO₂(101) with 4.9 single silanols per nm²: first ZrL₄ binds at O–H and loses L as HL; and in this step the grafted group's L gives a hydrogen to the central atom and leaves", "what_changes": "the ligand L", "here": "NMe₂"}, {"series": "on α-cristobalite SiO₂(101) with 4.9 single silanols per nm²: first a precursor of Zr binds at O–H and loses NMe₂ as HNMe₂; and in this step the grafted group's NMe₂ gives a hydrogen to the central atom and leaves", "what_changes": "the rest of the precursor", "here": "Zr(NMe₂)₄"}], "method": {"slab": "The slab was cut from the bulk crystal, with two sheets of tetrahedra. Its lowest layers are held at the bulk's places, and their cut bonds are capped with H. Its top was annealed with the learned potential PET-MAD-S 1.6, and r²SCAN+rVV10 then chose among several forms. The cell has r²SCAN+rVV10's own lattice constants. For this record DFT relaxed all but the 40 held atoms of the slab's 139 (ZrSi₃₂C₆H₃₃N₃O₆₄), in a periodic cell of 12.86 by 12.86 Å at 99° (1.63 nm²) that is 25 Å high.", "dft": "Plane-wave PAW DFT in our DFT code, with a cutoff of 540 eV (around which the plane waves fade out), the Γ point alone, Gaussian smearing of 0.01 eV and a dipole correction. Each gas is one molecule in a box, at the same cutoff. Structures were converged on r²SCAN+rVV10's own forces, to 0.03 eV/Å unless a doubt says otherwise, by our optimiser, in which a learned potential only chooses the next point. Each energy is then a single point with a search for lower electronic states, magnetic ones included. The values in HSE06-D3(BJ), rev-vdW-DF2, RPBE and ωB97M-V are such single points on r²SCAN+rVV10's structures, and not those methods' own minima or saddles. RPBE has no dispersion term, so can put a state that dispersion binds, as it does a large adsorbed molecule, far too high.", "search": "Paths were searched with the potential PET-MAD (PET-MAD-S 1.6, learned from r²SCAN without spin), with D3(BJ) added. From 6 choices of reacting atoms it relaxed 221 poses with the bonds half made, tried to climb from 32 of them to saddles, and drove the bonds from 20 other starts, and found 20 paths, repeats included. A second learned potential made 147 further searches for saddles. The path that is given began as the second potential's proposal. 8 of the lowest paths were then tried in DFT. The record gives one that runs downhill from the gas if there is one, and otherwise the lowest, preferring those without side reactions. Each saddle has a negative curvature in DFT, and was followed down on both sides. A lower path, or another reaction altogether, may exist.", "zero_point_terms": "They are harmonic, from the vibrations of 15 atoms at and around the reacting bonds, with all the others held. Each is for r²SCAN+rVV10's own states, and needn't suit a method whose value is between others.", "warnings": "The optimiser's points go through the program's interface for dynamics, which can warn of a trajectory's energy whenever the search jumps to an unrelated structure. A real change of electronic state at a given structure shows against its single point, and is then listed as a doubt."}, "known_errors": ["This sort of step hasn't been checked against measurements. Where 17 of our saddles' energies from the gas were set against experiments, mostly for small molecules on silicon and metals, r²SCAN+rVV10 was off by 0.38 eV on average (70% of their mean size), and too low in 16. On the same structures the error was 0.30 eV (55%) in rev-vdW-DF2, 0.28 eV (51%) in RPBE.", "In 97 random steps of this kind, searched with one potential, a second search with twice the tries found a path more than 0.1 eV lower, or one with no barrier, in 16, where barriers averaged 0.9 eV. Three slower ones hadn't ended, and neither search can find a mechanism that wasn't among its routes.", "On our structures, mostly of non-metals, VASP's single points repeated 133 of r²SCAN+rVV10's barriers to 0.008 eV on average (1% of their mean size), and 159 reaction energies to 0.012 eV (1%). A finer k-mesh moved such values by under 0.01 eV on average (under 1%), and by 0.17 eV at most.", "Energies are electronic ones, extrapolated to no smearing, with no zero-point, thermal or entropy terms and no spin–orbit coupling. They hold for this slab and coverage, and the slab's size wasn't varied for this case."], "doubts": ["Some of these results are doubtful; see the notes after them."], "reacting_bonds": {"site_and_mechanism": "from a CH₃ bonded to one N", "bonds_to_form": ["Zr112–H119"], "bonds_to_break": ["C115–H119"], "bonds_free_to_break_or_stay": ["Zr112–N114"]}, "outcome": "One saddle was found on the path. The path's largest rise is from the surface before the step to the products apart.", "values": [{"quantity": "barrier", "definition": "The energy of the saddle less that of the surface before the step. The path itself starts 0.10 eV above the latter, and no barrier between those two was calculated.", "eV": {"r²SCAN+rVV10": 1.65, "HSE06-D3(BJ)": 1.79, "rev-vdW-DF2": 1.6, "RPBE": 1.74, "ωB97M-V": 1.68}, "agreement": "The slab's 4 methods with dispersion span 0.19 eV, or 12% of r²SCAN+rVV10's value.", "zero_point_term_to_add_eV": {"r²SCAN+rVV10": -0.12}}, {"quantity": "reverse barrier", "definition": "The energy of the saddle less that of the path's end.", "eV": {"r²SCAN+rVV10": 0.29, "HSE06-D3(BJ)": 0.34, "rev-vdW-DF2": 0.27, "RPBE": 0.35, "ωB97M-V": 0.43}, "agreement": "The slab's 4 methods with dispersion span 0.16 eV, or 55% of r²SCAN+rVV10's value.", "zero_point_term_to_add_eV": {"r²SCAN+rVV10": -0.03}}, {"quantity": "largest rise", "definition": "Each method's own largest rise from one state to a later one, between the reactants and the products, among the states that it calculated. In r²SCAN+rVV10 it's from the surface before the step to the products apart.", "eV": {"r²SCAN+rVV10": 2.41, "HSE06-D3(BJ)": 2.41, "rev-vdW-DF2": 2.27, "RPBE": 1.74, "ωB97M-V": 2.31}, "agreement": "The slab's 4 methods with dispersion span 0.14 eV, or 6% of r²SCAN+rVV10's value.", "zero_point_term_to_add_eV": {"r²SCAN+rVV10": -0.19}}, {"quantity": "reaction energy", "definition": "The energy of the products apart less that of the surface before the step. It's negative where the step releases energy. The surface after was relaxed from this path's end, and may not be in its lowest form.", "eV": {"r²SCAN+rVV10": 2.41, "HSE06-D3(BJ)": 2.41, "rev-vdW-DF2": 2.27, "RPBE": 1.63, "ωB97M-V": 2.31}, "agreement": "The slab's 4 methods with dispersion agree on the sign, and span 0.14 eV, or 6% of r²SCAN+rVV10's value. RPBE, without dispersion, has the same sign as r²SCAN+rVV10.", "zero_point_term_to_add_eV": {"r²SCAN+rVV10": -0.19}}, {"quantity": "reaction energy to the lowest product found", "definition": "The same equation's energy, to the lowest product of a separate search over sites and conformers, which a learned potential proposed and DFT relaxed. No path to that product was calculated. This case's series take this value. Its route or site, before it relaxed: from a CH₃ bonded to one N. In it Zr112 is bonded to H128, O98, N114, N132, O104 and C113; H128 is bonded to Zr112.", "eV": {"r²SCAN+rVV10": 2.35, "HSE06-D3(BJ)": 2.37, "rev-vdW-DF2": 2.19, "RPBE": 1.42, "ωB97M-V": 2.29}, "agreement": "The slab's 4 methods with dispersion agree on the sign, and span 0.18 eV, or 8% of r²SCAN+rVV10's value. RPBE, without dispersion, has the same sign as r²SCAN+rVV10."}, {"quantity": "reaction energy before anything leaves", "definition": "The energy of the path's end less that of the surface before the step.", "eV": {"r²SCAN+rVV10": 1.36, "HSE06-D3(BJ)": 1.45, "rev-vdW-DF2": 1.33, "RPBE": 1.39, "ωB97M-V": 1.26}, "agreement": "The slab's 4 methods with dispersion agree on the sign, and span 0.19 eV, or 14% of r²SCAN+rVV10's value. RPBE, without dispersion, has the same sign as r²SCAN+rVV10.", "zero_point_term_to_add_eV": {"r²SCAN+rVV10": -0.09}}, {"quantity": "desorption energy of what leaves", "definition": "The energy of the products apart less that of the path's end. It includes the surface's relaxation afterwards, and no barrier to it was searched for.", "eV": {"r²SCAN+rVV10": 1.05, "HSE06-D3(BJ)": 0.96, "rev-vdW-DF2": 0.93, "RPBE": 0.23, "ωB97M-V": 1.06}, "agreement": "The slab's 4 methods with dispersion agree on the sign, and span 0.13 eV, or 12% of r²SCAN+rVV10's value. RPBE, without dispersion, has the same sign as r²SCAN+rVV10.", "zero_point_term_to_add_eV": {"r²SCAN+rVV10": -0.09}}], "rate_constants": {"about": "log₁₀ of rates in s⁻¹ over one saddle at one site, by harmonic transition-state theory. Each takes its method's energies, and r²SCAN+rVV10's quantum vibrations of the atoms that the zero-point terms cover, with those under 50 cm⁻¹ raised to that. The spread is that of the methods with dispersion. It isn't the whole error, since tunnelling, other paths, anharmonic motion and the other atoms' entropy are left out. None is given where a barrier is too low for the theory, or from a molecule that the method binds by under 3kT. They haven't been checked against measurements, and aren't rates of growth or etching.", "tables": [{"of": "From the surface before the step over the saddle. The products lie above this saddle, so the whole step can be far slower.", "rates": [{"celsius": 100, "log10_per_second": {"r²SCAN+rVV10": -8.5, "HSE06-D3(BJ)": -10.4, "rev-vdW-DF2": -7.8, "RPBE": -9.7, "ωB97M-V": -8.9}, "spread_in_decades": 2.6}, {"celsius": 200, "log10_per_second": {"r²SCAN+rVV10": -4.1, "HSE06-D3(BJ)": -5.6, "rev-vdW-DF2": -3.6, "RPBE": -5.1, "ωB97M-V": -4.4}, "spread_in_decades": 2.0}, {"celsius": 300, "log10_per_second": {"r²SCAN+rVV10": -1.2, "HSE06-D3(BJ)": -2.5, "rev-vdW-DF2": -0.8, "RPBE": -2.0, "ωB97M-V": -1.5}, "spread_in_decades": 1.7}, {"celsius": 400, "log10_per_second": {"r²SCAN+rVV10": 0.8, "HSE06-D3(BJ)": -0.3, "rev-vdW-DF2": 1.1, "RPBE": 0.1, "ωB97M-V": 0.6}, "spread_in_decades": 1.4}]}, {"of": "Backwards from the path's end over the saddle. The molecule can desorb instead, so this doesn't rank gases by how readily they react.", "rates": [{"celsius": 100, "log10_per_second": {"r²SCAN+rVV10": 9.0, "HSE06-D3(BJ)": 8.2, "rev-vdW-DF2": 9.2, "RPBE": 8.2, "ωB97M-V": 7.1}, "spread_in_decades": 2.1}, {"celsius": 200, "log10_per_second": {"r²SCAN+rVV10": 9.8, "HSE06-D3(BJ)": 9.2, "rev-vdW-DF2": 10.0, "RPBE": 9.1, "ωB97M-V": 8.3}, "spread_in_decades": 1.7}, {"celsius": 300, "log10_per_second": {"r²SCAN+rVV10": 10.3, "HSE06-D3(BJ)": 9.8, "rev-vdW-DF2": 10.4, "RPBE": null, "ωB97M-V": 9.0}, "spread_in_decades": 1.4}, {"celsius": 400, "log10_per_second": {"r²SCAN+rVV10": 10.6, "HSE06-D3(BJ)": 10.2, "rev-vdW-DF2": 10.8, "RPBE": null, "ωB97M-V": 9.6}, "spread_in_decades": 1.2}]}]}, "states": {"about": "All of these are r²SCAN+rVV10's, unless a key names another method. An atom's number is its place in the cell, and a bonded neighbour is any atom within about 1.3 times the sum of the covalent radii, which at a saddle can be a mere contact. Energies count from the surface before the step, with any arriving gas far away. An imaginary wavenumber is from DFT's curvature along a direction that the optimiser's model gave, so its size is a lower limit. Stiff vibrations are the harmonic ones above 1300 cm⁻¹, of the atoms around the reacting bonds alone. A slab's gap and edges are those of the whole thin slab at its k-points, surface states and underside included, so they aren't the material's own. Where a molecule has no bound empty level, its LUMO is a state of its box. The dipole is the whole cell's, and is positive where its positive end is on top.", "in_order": [{"state": "the surface before the step", "is": "a minimum", "energy_eV": 0.0, "lengths_Å": {"Zr112–H119": 2.87, "C115–H119": 1.1, "Zr112–N114": 2.05}, "bonded_neighbours_Å": {"Zr112": "O98 2.01, O104 2.57, N132 2.04, N114 2.05, N123 2.15", "N114": "C113 1.44, C115 1.45, Zr112 2.05", "C115": "H119 1.10, H121 1.10, H120 1.10, N114 1.45", "H119": "C115 1.10"}, "bader_charges_e": {"Zr112": 2.47, "N114": -1.26, "C115": 0.37, "H119": -0.01}, "gap_eV": {"r²SCAN+rVV10": 3.81, "HSE06-D3(BJ)": 4.58}, "band_edges_from_the_vacuum_eV": {"r²SCAN+rVV10": {"highest_filled": -4.99, "lowest_empty": -1.18}, "HSE06-D3(BJ)": {"highest_filled": -5.61, "lowest_empty": -1.03}}, "dipole_e_Å": 0.34}, {"state": "the path's start", "is": "a minimum", "energy_eV": 0.1, "lengths_Å": {"Zr112–H119": 2.97, "C115–H119": 1.09, "Zr112–N114": 2.07}}, {"state": "the saddle", "is": "a saddle", "energy_eV": 1.65, "lengths_Å": {"Zr112–H119": 2.01, "C115–H119": 2.1, "Zr112–N114": 2.4}, "angles_deg": {"C115–H119–Zr112": 84, "N114–Zr112–H119": 74}, "imaginary_wavenumber_per_cm": 92, "bonded_neighbours_Å": {"Zr112": "O98 1.99, O104 2.50, H119 2.01, N132 2.04, N123 2.14, N114 2.40, C115 2.76", "N114": "C115 1.29, C113 1.46, Zr112 2.40", "C115": "H120 1.08, H121 1.09, N114 1.29, Zr112 2.76", "H119": "Zr112 2.01"}, "bader_charges_e": {"Zr112": 2.46, "N114": -1.31, "C115": 0.69, "H119": -0.5}, "gap_eV": {"r²SCAN+rVV10": 3.19, "HSE06-D3(BJ)": 4.15}, "dipole_e_Å": 0.64}, {"state": "the path's end", "is": "a minimum", "energy_eV": 1.36, "lengths_Å": {"Zr112–H119": 1.97, "C115–H119": 2.83, "Zr112–N114": 2.46}, "bonded_neighbours_Å": {"Zr112": "H119 1.97, O98 1.99, O104 2.46, N132 2.04, N123 2.14, N114 2.46", "N114": "C115 1.27, C113 1.45, Zr112 2.46", "C115": "H120 1.09, H121 1.09, N114 1.27", "H119": "Zr112 1.97"}, "bader_charges_e": {"Zr112": 2.47, "N114": -1.3, "C115": 0.78, "H119": -0.58}, "gap_eV": {"r²SCAN+rVV10": 2.69, "HSE06-D3(BJ)": 3.76}, "dipole_e_Å": 0.91}, {"state": "the surface after the step", "is": "a minimum", "lengths_Å": {"Zr112–H119": 1.96}, "stiff_vibrations_per_cm": [1401, 3725], "bonded_neighbours_Å": {"Zr112": "O98 1.96, O104 2.41, H119 1.96, N132 2.01, N123 2.12", "H119": "Zr112 1.96"}, "bader_charges_e": {"Zr112": 2.43, "H119": -0.61}, "gap_eV": {"r²SCAN+rVV10": 3.86, "HSE06-D3(BJ)": 4.84}, "band_edges_from_the_vacuum_eV": {"r²SCAN+rVV10": {"highest_filled": -5.46, "lowest_empty": -1.6}, "HSE06-D3(BJ)": {"highest_filled": -6.09, "lowest_empty": -1.25}}, "dipole_e_Å": 0.36}, {"state": "the leaving gas", "is": "a molecule of C₂H₅N", "bonded_neighbours_Å": {"N114": "C115 1.26, C113 1.44", "C115": "H120 1.09, H121 1.10, N114 1.26"}, "bader_charges_e": {"N114": -1.21, "C115": 0.78}, "homo_lumo_gap_eV": {"r²SCAN+rVV10": 4.95, "HSE06-D3(BJ)": 6.16}}]}, "structures": {"about": "Positions in Å of the reacting groups and the atoms that hold them, with the vacuum along +z. The slab is periodic in its plane, so two bonded atoms may be printed a cell apart. The minima and saddles are r²SCAN+rVV10's.", "the path's start": "O98 1.56 11.25 13.75; O104 4.70 11.67 14.23; Zr112 2.50 11.59 15.48; C113 4.87 10.07 16.95; N114 3.57 10.02 16.31; C115 2.92 8.74 16.48; H116 5.58 9.34 16.50; H117 5.32 11.06 16.87; H118 4.81 9.82 18.02; H119 1.96 8.72 15.97; H120 2.74 8.52 17.55; H121 3.54 7.91 16.09; N123 2.84 13.67 15.89; N132 0.85 11.41 16.66", "the saddle": "O98 1.56 11.25 13.79; O104 4.75 11.62 14.20; Zr112 2.61 11.38 15.47; C113 5.55 11.70 17.15; N114 4.26 11.03 17.18; C115 4.24 9.75 16.99; H116 6.37 11.02 16.91; H117 5.55 12.52 16.43; H118 5.73 12.13 18.14; H119 3.47 9.61 15.04; H120 3.33 9.20 17.17; H121 5.15 9.17 16.79; N123 2.79 13.48 15.81; N132 1.17 10.62 16.70", "the path's end": "O98 1.53 11.22 13.81; O104 4.79 11.66 14.22; Zr112 2.67 11.32 15.43; C113 5.33 11.99 17.48; N114 4.50 10.89 17.01; C115 4.75 9.72 17.43; H116 6.12 11.65 18.16; H117 5.77 12.49 16.61; H118 4.69 12.73 17.98; H119 3.49 9.60 14.91; H120 4.15 8.90 17.07; H121 5.56 9.53 18.14; N123 2.85 13.41 15.86; N132 1.40 10.51 16.81"}, "notes_on_the_results": {"doubts": ["The prepared surface is metastable. In r²SCAN+rVV10 the step before also gave a product 0.29 eV lower, in which a further proton or ligand had moved."]}, "run_times": ["search for the lowest product with the learned potential PET-MAD and D3(BJ), 2 runs (139 to 149 atoms): 559 to 1,215 s each on 16 vCPUs (AMD EPYC).", "first guesses at the step's saddles with the learned potential PET-MAD and D3(BJ), 2 runs (139 to 149 atoms): 428 to 627 s each on 16 vCPUs (AMD EPYC).", "relaxations with a learned potential, and not DFT, 2 runs (131 to 139 atoms): 18 to 58 s each on one shared H100.", "checks of the proposed structures with the learned potential PET-MAD and D3(BJ), 3 runs (139 to 149 atoms): 53 to 224 s each on 8 vCPUs (AMD EPYC).", "r²SCAN+rVV10 relaxation in our DFT code, with the learned potential PET-MAD choosing the steps, 11 runs (112 to 139 atoms): 32 to 295 s each on 16 vCPUs (AMD EPYC, Intel Xeon).", "r²SCAN+rVV10 single point in our DFT code, with a search for lower electronic states, 14 runs (112 to 139 atoms): 43 to 251 s each on 16 vCPUs (AMD EPYC, AMD EPYC 9755, Intel Xeon).", "r²SCAN+rVV10 relaxation of a molecule in our DFT code, with the learned potential PET-MAD choosing the steps (37 atoms): 56 s on 16 vCPUs (AMD EPYC).", "r²SCAN+rVV10 single point of a molecule in our DFT code, with a search for lower electronic states (37 atoms): 48 s on 16 vCPUs (AMD EPYC).", "search for the step's paths with the learned potential PET-MAD and D3(BJ) (139 atoms): 4,220 s on 16 vCPUs (AMD EPYC).", "searches for saddles and their ends with a learned potential, and not DFT, 3 runs (139 atoms): 29 to 116 s each on one shared H100.", "turning groups about their bonds, with no energies: 3 s on 4 vCPUs (AMD EPYC).", "r²SCAN+rVV10 search for saddles and their ends in our DFT code, with the learned potential PET-MAD choosing the steps (139 atoms): 4,257 s on 16 vCPUs (Intel Xeon).", "r²SCAN+rVV10 relaxation of a molecule in our DFT code, with the learned potential PET-MAD choosing the steps (8 atoms): 18 s on 8 vCPUs (AMD EPYC).", "r²SCAN+rVV10 single point of a molecule in our DFT code, with a search for lower electronic states (8 atoms): 27 s on 8 vCPUs (AMD EPYC).", "rev-vdW-DF2 single point in our DFT code, with a search for lower electronic states, 2 runs (131 to 139 atoms): 55 to 80 s each on 16 vCPUs (AMD EPYC, Intel Xeon).", "RPBE single point in our DFT code, with a search for lower electronic states, 2 runs (131 to 139 atoms): 44 to 92 s each on 16 vCPUs (AMD EPYC, Intel Xeon).", "HSE06-D3(BJ) single point in our DFT code, with a search for lower electronic states (131 atoms): 627 s on 16 vCPUs (Intel Xeon).", "ωB97M-V single point in our DFT code, with a search for lower electronic states (131 atoms): 774 s on 16 vCPUs (Intel Xeon).", "rev-vdW-DF2 single point of a molecule in our DFT code, with a search for lower electronic states (8 atoms): 58 s on 8 vCPUs (Intel Xeon).", "RPBE single point of a molecule in our DFT code, with a search for lower electronic states (8 atoms): 39 s on 8 vCPUs (Intel Xeon).", "HSE06-D3(BJ) single point of a molecule in our DFT code, with a search for lower electronic states (8 atoms): 45 s on 8 vCPUs (AMD EPYC).", "ωB97M-V single point of a molecule in our DFT code, with a search for lower electronic states (8 atoms): 129 s on 8 vCPUs (Intel Xeon).", "HSE06-D3(BJ) single point in our DFT code, with a search for lower electronic states (139 atoms): 22 s on one H200.", "ωB97M-V single point in our DFT code, with a search for lower electronic states (139 atoms): 31 s on one H200.", "rev-vdW-DF2 single points on 3 structures in our DFT code, with a search for lower electronic states (139 atoms): 339 s on 16 vCPUs (Intel Xeon).", "RPBE single points on 3 structures in our DFT code, with a search for lower electronic states (139 atoms): 179 s on 16 vCPUs (Intel Xeon).", "HSE06-D3(BJ) single points on 3 structures in our DFT code, with a search for lower electronic states (139 atoms): 1,952 s on 16 vCPUs (Intel Xeon).", "ωB97M-V single points on 3 structures in our DFT code, with a search for lower electronic states (139 atoms): 1,847 s on 16 vCPUs (AMD EPYC).", "r²SCAN+rVV10 force constants by finite differences in our DFT code, 4 runs (131 to 139 atoms): 466 to 851 s each on 16 vCPUs (AMD EPYC).", "r²SCAN+rVV10 force constants by finite differences in our DFT code (8 atoms): 210 s on 8 vCPUs (AMD EPYC)."]}